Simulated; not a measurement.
{"fragment": "CH3CHC", "formula": "C3H4", "face": "RuAl(100)", "about": "Part of a network of reactions for the thermal atomic layer deposition of RuAl on itself. The slab was cut from the crystal at rev-vdW-DF2's lattice (a = 2.993 Å), and is 8.8 Å thick, with its lowest 57% of atoms held and Al outermost. In rev-vdW-DF2 it had the lowest surface energy of 8 endings of 5 low-index faces that aren't polar, each in its smallest cell, at chemical potentials midway between those of the film's equilibria with its two neighbouring solids. In rev-vdW-DF2's tests of this slab with Cl, CO and an adatom, a finer k-mesh than the energies' moved an energy of adsorption by up to 0.02 eV (0.9%), a wider cell (where the site was the same) by 0.02 eV (0.9%), and more held layers by 0.02 eV (1.2%), where the percentages are of those energies' mean size.", "method": "Plane-wave PAW DFT. rev-vdW-DF2 made the structures and vibrations, from starts that learned potentials proposed, and r²SCAN+rVV10, optB88-vdW and RPBE are single points on those structures. optB88-vdW is close kin to rev-vdW-DF2, so their agreement shows little, and RPBE has no dispersion, so it binds large fragments too weakly. A star marks what is adsorbed. Each fragment is alone in its cell on a clean face, where a film that grows is crowded and rough. Energies are electronic, with no zero-point energy unless they say so. The slab is Al48Ru36, with its lowest 48 atoms held, in a cell of 1.07 nm² by 27.5 Å, with a dipole correction. Its k-mesh is 2×2 shifted for structures and 3×3 for energies, which are extrapolated from a Gaussian smearing of 0.2 eV. Each energy had a search for lower electronic states. rev-vdW-DF2's also tested for a magnet, and the other methods have spin only where it found one. Free molecules and solids were relaxed in rev-vdW-DF2 too, in cells and meshes of their own, and each method has one cutoff for them and the slab. Atoms count as bonded within 1.22 times the sum of their covalent radii plus 0.1 Å, and hollows of different stacking aren't told apart. Wavenumbers are with the slab held still, so by the reduced mass the stretch of a bond to one of its atoms is too low, by up to about half where that atom is much the lighter.", "search": "The learned potential PET-MAD relaxed 112 starts, which were made by docking it at random sites. It then tried 64 changes to the lowest. Another learned potential relaxed 144 more starts. DFT relaxed 5 of the proposed structures.", "known_errors": ["Against 9 binding energies of H, O and small molecules on Ru, Rh and Ir, derived from measurements, the mean absolute error was 0.33 eV (29% of the mean size) in rev-vdW-DF2, 0.49 (43%) in r²SCAN+rVV10, 0.33 (29%) in optB88-vdW and 0.29 (25%) in RPBE. In rev-vdW-DF2, all of them were too strong. RPBE's error is mostly that of NH₃ and two alkanes, which it binds too weakly or not at all. In rev-vdW-DF2, 7 differences between them of over 0.2 eV (0.61 on average) were 25% off, and 100% had the right sign. So rev-vdW-DF2 missed our pass mark (0.2 eV and 25%, with differences under 50% off and 85% right in sign). Trends between faces are barely tested. No measured case had a halogen, a precursor or a large ligand, or was on Mo or a compound.", "A random 75 early fragments were searched again, about three times as hard and from another seed. In rev-vdW-DF2 that found a state over 0.1 eV lower (3% of a mean formation energy) in 6 of them, by at most 0.8 eV. The larger ones among them had had about 50 to 65 starts on PET-MAD, where later ones have 112."], "formation_energy_eV": {"reaction": "3 CH4(g) → CH3CHC* + 4 H2(g)", "rev-vdW-DF2": 3.5, "r²SCAN+rVV10": 3.93, "optB88-vdW": 3.47, "RPBE": 4.32, "range": "0.85 eV, 22% of their mean size (0.46 eV without RPBE)", "signs": "agree"}, "in_rev-vdW-DF2": {"bonded": "C to 2 Al and 1 Ru; C to 1 Al", "bonds_to_the_slab_Å": {"C1–Al(s)": [1.94, 2.15], "C1–Ru(s)": [2.2], "C2–Al(s)": [2.42]}, "own_bonds_Å": {"C1–C2": 1.38, "C2–H3": 1.11, "C2–C4": 1.51, "C4–H5": 1.1, "C4–H6": 1.1, "C4–H7": 1.1}, "bader_charge_e": -1.47, "bader_charges_e": {"C1": -1.22, "C2": -0.23, "H3": -0.05, "C4": 0.03, "H5": 0.0, "H6": 0.0, "H7": -0.0}, "work_function_eV": {"clean": 3.36, "with_it": 3.37}, "d_band_centre_of_the_bonded_atoms_when_clean_eV": -1.24, "largest_move_of_a_slab_atom_Å": 0.18, "wavenumbers_cm-1": "57 99 115 196 230 403 425 561 713 904 997 1062 1276 1342 1414 1421 1462 2779 2913 2963 3007", "poses_and_their_eV_above_it_on_the_structures_mesh": [["C to 2 Al and 1 Ru; C to 1 Al", 0.0], ["C to 2 Al", 0.22], ["C to 2 Al and 1 Ru", 0.25]], "structure_Å": "C1 0.00 0.00 0.98; C2 0.71 -0.41 2.08; H3 1.82 -0.41 2.10; C4 0.10 -0.74 3.42; H5 -0.99 -0.88 3.32; H6 0.27 0.07 4.14; H7 0.53 -1.66 3.85; Ru(s) 0.41 0.34 -1.16; Al(s) -1.76 -0.06 0.15; Al(s) 0.84 -1.77 0.09"}, "run_times": ["a search for a fragment's poses with the learned potential PET-MAD (91 atoms): 495 s on 16 vCPUs (AMD EPYC).", "relaxations with a learned potential, and not DFT (91 atoms): 13 s on one shared H100.", "rev-vdW-DF2 relaxation of a slab, 6 runs (84 to 91 atoms): 28 to 266 s each on 16 vCPUs (AMD EPYC).", "rev-vdW-DF2 single point on a slab, with a search for lower electronic states, 3 runs (84 to 91 atoms): 16 to 409 s each on 16 vCPUs (AMD EPYC).", "r²SCAN+rVV10 single point on a slab, with a search for lower electronic states, 2 runs (84 to 91 atoms): 105 to 208 s each on 16 vCPUs (AMD EPYC).", "optB88-vdW single point on a slab, with a search for lower electronic states, 2 runs (84 to 91 atoms): 30 to 83 s each on 16 vCPUs (AMD EPYC).", "RPBE single point on a slab, with a search for lower electronic states, 2 runs (84 to 91 atoms): 25 to 39 s each on 16 vCPUs (AMD EPYC).", "rev-vdW-DF2 force constants of an adsorbate by finite differences in the DFT code, 2 runs (91 atoms): 290 to 464 s each on 16 vCPUs (AMD EPYC)."]}